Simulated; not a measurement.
{"formula": "C7H6ClNO4S", "space_group": "P-1", "property": "Bader charges", "method": {"name": "r²SCAN+rVV10, with Bader's analysis of the density", "program": "our DFT code", "known_error": "In our tests on over 100 crystals, our DFT code's and VASP's mean charges of an element differed by 0.01 e in the median, and by about 0.3 e at most, in perchlorates, where our DFT code's match a calculation with all the electrons."}, "notes": ["Sites are numbered by element in the order of the structure's list, and are given only where an element's atoms differ by 0.05 e or more.", "A Bader charge is not an oxidation state: in a salt it's usually smaller, and in an alloy it also counts how the atoms share the space.", "Our own script averages the atoms' charges, and gives any maximum of the density on a bond between two like atoms of a non-metal or metalloid to those atoms.", "The remaining notes are on the crystal's structure and ground state.", "In a crystal of molecules, the gap in r²SCAN+rVV10 was typically 35 to 45% narrower than by G₀W₀ in our tests."], "values": {"mean_charges_e": {"C": 0.01, "H": 0.13, "O": -0.93, "N": 0.39, "S": 2.64, "Cl": -0.15}, "charges_of_unlike_sites_e": {"C1": 0.0, "C2": 0.29, "C3": 0.05, "C4": -0.19, "C5": 0.05, "C6": 0.11, "C7": -0.23, "H1": 0.13, "H2": 0.09, "H3": 0.18, "H4": 0.13, "H5": 0.12, "H6": 0.13, "O1": -0.48, "O2": -0.49, "O3": -1.38, "O4": -1.38}, "mean_basin_volumes_Å3": {"C": 10.3, "H": 5.5, "O": 16.6, "N": 6.9, "S": 6.9, "Cl": 27.6}}, "structure": {"cell": {"a": 6.814, "b": 8.124, "c": 8.625, "alpha": 89.23, "beta": 80.8, "gamma": 65}, "sites": [["C", "2i", 0.0152, 0.1106, 0.1626], ["C", "2i", 0.0443, 0.4349, 0.2174], ["C", "2i", 0.1274, 0.5955, 0.6982], ["C", "2i", 0.1432, 0.7558, 0.729], ["C", "2i", 0.1852, 0.1423, 0.0783], ["C", "2i", 0.1998, 0.3058, 0.1015], ["C", "2i", 0.3293, 0.8521, 0.4465], ["H", "2i", -0.0048, 1.0168, 0.8562], ["H", "2i", 0.1876, 0.984, 0.4579], ["H", "2i", 0.2461, 0.4934, 0.6102], ["H", "2i", 0.3058, 0.0419, -0.01], ["H", "2i", 0.3031, 0.7488, 0.3851], ["H", "2i", 0.4751, 0.8667, 0.3877], ["O", "2i", 0.047, 0.3169, 0.6142], ["O", "2i", 0.1435, 0.6703, 0.1563], ["O", "2i", 0.3852, 0.9331, 0.7228], ["O", "2i", 0.4371, 0.3922, 0.3765], ["N", "2i", 0.0483, 0.6079, 0.2558], ["S", "2i", 0.3778, 0.7847, 0.6369], ["Cl", "2i", 0.4136, 0.3325, 0.9878]], "relaxed_in": "r²SCAN+rVV10", "starting_structure": "a measured one from the Crystallography Open Database"}, "ground_state": {"method": "r²SCAN+rVV10", "program": "our DFT code", "energy_above_hull_meV_per_atom": 441, "magnetic_order": "none"}, "notes_on_the_results": {"notes": ["The remaining notes are on the crystal's structure and ground state.", "Its volume ends 6% smaller than in the measured structure from which it began. The calculation leaves out thermal and zero-point expansion."]}, "run_times": {"this_property": ["Our DFT code, r²SCAN+rVV10 single point with Bader charges (40 atoms, 120 k-points): 35 s on 16 vCPUs (AMD EPYC)."]}}